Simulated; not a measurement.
{"material": "amorphous Si₈₂Mg₁₈ oxynitride with 66% N", "family": "silicate glasses and oxynitrides", "design": {"base": "Si", "second": "Mg", "second_percent": 18, "third": null, "third_percent": 0, "fourth": null, "fourth_percent": 0, "nitrogen": 66}, "nominal_atomic_percent": {"Mg": 7.6, "N": 38.13, "O": 19.64, "Si": 34.62}, "method": "The learned potential PET-MAD-S 1.6 cooled 6 melts of about 100 atoms (starting temperature 3700 to 4300 K) at 81 to 94 K/ps, with its pressure corrected to DFT's, to 45% of their starting temperature, and then to 300 K in a few ps. r²SCAN+rVV10 then relaxed each glass's atoms and volume at 0 K. Springs kept the hot anions from pairing. So fast a quench leaves more disorder than a real glass has, and the composition may really crystallise or unmix. VASP then calculated the cells in r²SCAN+rVV10 at one k-point, without spin. A cell counts as relaxed if no force is over 0.15 eV/Å. A learned potential proposes how the ions follow a strain or a field, and directions in which it slides are pinned. That can leave one cell's modulus a fifth too high. The moduli are Voigt's averages, an upper bound. Neighbours are counted within 1.32 times the cation's usual distance to its three nearest anions, and their means are over the cations. The mean bond length averages each kind of bond's median. The formation energy is from the elements' crystals and molecules, whose runs had their own cutoff and k-meshes, with no correction. The electrons' responses are plain r²SCAN's. The spectrum is of independent electrons on a finer mesh, with the empty bands raised by HSE06's shift. Tauc's line is fitted where α is 30,000 to 200,000 per cm, and no gap is given where it ends well below the cells' lowest transitions. The index is at 633 nm, from ε∞ in a finite field, with that spectrum's dispersion.", "check_against_measurements": {"summary": "Against measurements on dense films and bulk glasses of oxides and oxynitrides, this method's mean error, and its root-mean-square error in a change, were: density 1% low and 5% (45 cases); Young's modulus 18% low and 21% (29 cases); index 1% high and 3% (34 cases); dielectric constant κ 3% low and 37% (76 cases); Tauc gap 13% low and 23% (31 cases, and 1 with no value). Over amorphous materials of all sorts, they were 1% high and 2% for 50 bond lengths, and 1% high and 13% for 53 coordination numbers. No formation energy or thermal conductivity was compared.", "properties": {"density": {"bar": "met", "least_change_taken_as_resolved": "12%"}, "Young's modulus": {"bar": "missed, with an error in a change of 21% (23% among films), against a bar of 11% and 64% for predicting no change", "least_change_taken_as_resolved": "26%"}, "refractive index": {"bar": "missed, with an error in a change of 4.1% among films, against a bar of 3.5% and 19% for predicting no change", "least_change_taken_as_resolved": "7%"}, "dielectric constant κ": {"bar": "missed, with an error in a change of 37% (45% among films), against a bar of 15% and 90% for predicting no change", "least_change_taken_as_resolved": "45%"}, "Tauc gap": {"bar": "missed, with an error in a change of 23%, against a bar of 9% and 39% for predicting no change", "least_change_taken_as_resolved": "26%"}, "mean bond length": {"bar": "missed, with an error in a change of 2.7% among films, against a bar of 2% and 22% for predicting no change", "least_change_taken_as_resolved": "4%"}, "mean coordination number": {"bar": "missed, with an error in a change of 13% (15% among films), against a bar of 10% and 69% for predicting no change", "least_change_taken_as_resolved": "17%"}}}, "density_g_per_cm3": {"mean": 2.927, "standard_error": 0.028, "cells": 6}, "youngs_modulus_gpa": {"mean": 187.852, "standard_error": 6.506, "cells": 6}, "refractive_index": {"mean": 1.879, "standard_error": 0.011, "cells": 4}, "static_dielectric_constant": {"mean": 8.539, "standard_error": 0.179, "cells": 4}, "tauc_gap_ev": {"mean": 4.911, "standard_error": 0.128, "cells": 4}, "mean_coordination": {"mean": 4.163, "standard_error": 0.039, "cells": 6}, "mean_bond_length_angstrom": {"mean": 1.796, "standard_error": 0.004, "cells": 6}, "formation_energy_ev_per_atom": {"mean": -1.667, "standard_error": 0.007, "cells": 6}, "reuss_lower_bound_on_youngs_modulus_gpa": 182.931, "neighbours": {"Mg": {"N": {"number": 2.711, "median_distance_angstrom": 2.136}, "O": {"number": 2.067, "median_distance_angstrom": 2.085}}, "N": {"Mg": {"number": 0.535, "median_distance_angstrom": 2.136}, "Si": {"number": 2.702, "median_distance_angstrom": 1.738}}, "O": {"Mg": {"number": 0.795, "median_distance_angstrom": 2.085}, "Si": {"number": 1.863, "median_distance_angstrom": 1.648}}, "Si": {"N": {"number": 2.976, "median_distance_angstrom": 1.738}, "O": {"number": 1.053, "median_distance_angstrom": 1.648}}}, "spectrum": {"note": "Near and below the gap it includes the defect states that so fast a quench leaves.", "photon_energy_ev": [3.9, 4.4, 4.9, 5.4, 5.9, 6.4, 6.9, 7.4, 7.9], "epsilon_2": [0.004, 0.023, 0.07, 0.16, 0.375, 0.738, 1.239, 1.761, 2.332]}, "notes_on_the_results": {"remarks": ["HSE06's highest filled and lowest empty levels at Γ, which may be a defect's, lie 4.38, 3.93, 4.43, 4.64 eV apart in the cells. It puts the six levels on each side of the gap 0.93 eV further apart, on average, than r²SCAN does.", "Tauc's line is fitted to the cells' mean r²SCAN spectrum of independent electrons, raised by that much, where α is 30,000 to 200,000 cm⁻¹. α first reaches 10,000 cm⁻¹ at 5.00 eV and 100,000 cm⁻¹ at 6.40 eV.", "The cells' own indices are 1.870, 1.895, 1.853, 1.898, and those cells' mean density is 2.911 g/cm³."]}, "run_times": ["melt and quench on the learned potential PET-MAD-S 1.6 (with VASP's single points, to correct its pressure), 5 runs (99 to 100 atoms): 4,943 to 6,001 s each on 4 vCPUs (AMD EPYC).", "r²SCAN+rVV10 relaxation in VASP, 6 runs (99 to 100 atoms): 221 to 415 s each on 16 vCPUs (AMD EPYC, Intel Xeon).", "r²SCAN response to a field in VASP, 4 runs (99 to 100 atoms): 470 to 863 s each on 16 vCPUs (AMD EPYC, Intel Xeon).", "r²SCAN+rVV10 force constants in VASP, 4 runs (99 to 100 atoms): 440 to 625 s each on 16 vCPUs (AMD EPYC, Intel Xeon).", "r²SCAN+rVV10 elastic constants in VASP, 6 runs (99 to 100 atoms): 422 to 994 s each on 16 vCPUs (AMD EPYC, Intel Xeon).", "HSE06 levels in VASP, 4 runs (99 to 100 atoms): 86 to 169 s each on 16 vCPUs (AMD EPYC, Intel Xeon).", "r²SCAN optical spectrum in VASP, 4 runs (99 to 100 atoms): 332 to 573 s each on 16 vCPUs (AMD EPYC, Intel Xeon).", "melt and quench on the learned potential PET-MAD-S 1.6 (100 atoms): 3,911 s on 4 vCPUs (Intel Xeon)."]}